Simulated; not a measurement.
{"formula": "NaAgSn2Cl6", "space_group": "R3", "property": "Bader charges", "method": {"name": "r²SCAN+rVV10, with Bader's analysis of the density", "program": "our DFT code", "known_error": "In our tests on over 100 crystals, our DFT code's and VASP's mean charges of an element differed by 0.01 e in the median, and by about 0.3 e at most, in perchlorates, where our DFT code's match a calculation with all the electrons."}, "notes": ["A Bader charge is not an oxidation state: in a salt it's usually smaller, and in an alloy it also counts how the atoms share the space.", "Our own script averages the atoms' charges, and gives any maximum of the density on a bond between two like atoms of a non-metal or metalloid to those atoms.", "The values leave out spin–orbit coupling.", "The remaining notes are on the crystal's structure and ground state.", "r²SCAN+rVV10 puts Cu's and Ag's filled d levels too high, so such a compound's gap is typically 1 to 2 eV too narrow, and can close."], "values": {"mean_charges_e": {"Na": 0.88, "Ag": 0.63, "Sn": 1.33, "Cl": -0.69}, "mean_basin_volumes_Å3": {"Na": 9.1, "Ag": 20.9, "Sn": 25.7, "Cl": 31.9}}, "structure": {"cell": {"a": 7.307, "c": 17.934}, "sites": [["Na", "3a", 0, 0, 0], ["Ag", "3a", 0, 0, 0.4897], ["Sn", "3a", 0, 0, 0.2029], ["Sn", "3a", 0, 0, 0.6977], ["Cl", "9b", 0.0391, 0.7414, 0.6058], ["Cl", "9b", 0.0378, 0.2963, 0.1082]], "relaxed_in": "r²SCAN+rVV10", "starting_structure": "a calculated one from the Alexandria database"}, "ground_state": {"method": "r²SCAN+rVV10", "program": "our DFT code", "energy_above_hull_meV_per_atom": 39, "magnetic_order": "none"}, "run_times": {"this_property": ["Our DFT code, r²SCAN+rVV10 single point with Bader charges (10 atoms, 5×5×5 k-mesh): 41 s on 4 vCPUs (Intel Xeon)."]}}